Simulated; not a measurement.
{"formula": "Sc6P2N", "space_group": "P2_1/c", "property": "optical response and colour of a metal", "method": {"name": "r²SCAN", "program": "dft", "known_error": "In our tests on 21 metals, its reflectance near 633 nm missed the measured one by 4 percentage points in the median, but by 19 to 28 in copper, TiN and AuAl₂, and in an earlier test by 38 in VN."}, "notes": ["The spectrum is that of independent particles, without local fields or spin–orbit coupling. The free electrons' damping isn't calculated, but taken as 0.1 eV. The transitions between bands are smeared by 0.1 eV, and their lifetimes, which would smooth peaks and dips, are left out.", "A reflectance is a flat surface's at normal incidence, and the colour is that of its mirror reflection in daylight. They and ε are means over polarisations. The film is free-standing and has that mean ε, and the sunlight is AM1.5G. The sphere is far smaller than the wavelength, and a value for a range is a mean over photon energy. The dip is the lowest clear local minimum from 390 to 750 nm, and its place is only rough.", "The lowest plasmon is taken as the first energy at which ε₁ rises through zero with an ε₂ under 2, or under 5 if that zero is sharp. The strongest peak of energy loss can lie far higher. Over 8 eV ε₁ often grazes zero, so the plasmon can be many eV wide, and another zero could have counted. Its energy hasn't been tested against measurement."], "structure": {"cell": {"a": 5.765, "b": 6.746, "c": 10.011, "beta": 122.93}, "sites": [["Sc", "4e", 0.1191, 0.0302, 0.2504], ["Sc", "4e", 0.1955, 0.6949, 0.053], ["Sc", "4e", 0.3738, 0.1656, 0.0518], ["P", "4e", 0.3137, 0.1173, 0.7517], ["N", "2a", 0, 0, 0]], "relaxed_in": "r²SCAN", "starting_structure": "a calculated one from the Alexandria database"}, "values": {"unscreened_plasma_energy_of_free_electrons_eV": 1.56, "least_unscreened_plasma_energy_over_polarisations_eV": 1.26, "polarisation_of_plasmon_and_onset": "in the direction in which the crystal conducts best", "lowest_plasmon_eV": 15.96, "interband_onset_eV": null, "reflectance_percent": {"450 nm": 29, "550 nm": 36, "633 nm": 40, "650 nm": 41}, "permittivity_at_633_nm": {"ε1": 1.2, "ε2": 10}, "dip_in_reflectance": {"wavelength_nm": 440, "reflectance_percent": 28}, "interband_ε2": {"0.5 eV": 50, "0.75 eV": 29, "1 eV": 24, "1.25 eV": 20, "1.5 eV": 17, "2 eV": 9.8, "3 eV": 7.3, "5 eV": 8.5}, "colour_CIELAB": {"L*": 67, "a*": 1, "b*": 8, "C*": 8}, "sunlight_absorbed_by_an_opaque_piece_percent": 55, "daylight_through_a_10_nm_film_percent": 45, "width_of_hyperbolic_range_eV": 0.0, "absorption_of_a_small_sphere_in_water_um2_per_um3": {"400 to 700 nm": 19, "700 to 1350 nm": 7.9}, "mean_interband_ε2_from_800_to_2500_nm": 26}, "ground_state": {"method": "r²SCAN", "program": "dft", "energy_above_hull_meV_per_atom": 29, "magnetic_order": "none"}, "notes_on_the_results": {"notes": ["The free electrons' plasma energy is 1.56 eV (1.9 along b, 1.4 at 28° from c and 1.3 at 61° from a). The plasmon is given for light polarised in the direction in which the crystal conducts best. That polarisation's ε₁ first rises through zero at 0.65 eV, but with an ε₂ of 33 that is too damped to count as a plasmon. The lowest zero that is sharp, or has little loss, is the plasmon at 15.96 eV.", "Up to 8 eV, the mean ε₂ of the transitions between bands has a local peak of 9.2 at 3.7 eV. For light polarised in the direction in which the crystal conducts best, the ε₂ of the transitions between bands is already over 1 at 0.3 eV, the lowest energy that is looked at, so no onset is given. A clear window, in which it stays under 1 just above the plasmon, is looked for only where the plasmon lies under 5 eV.", "At 633 nm, depending on the polarisation, the reflectance runs from 37 to 42%, a contrast of 6 points by the unrounded values.", "Between 0.5 and 5 eV, a small sphere of it in water absorbs with its most prominent peak at 2.68 eV, where its cross-section for each volume is 22 μm² per μm³ and ε is 1.6 + 6.8i for the polarisation that absorbs most. By 5 eV that cross-section has risen further, to 46. The sphere's plasmon needs ε₁ near −3.5 and a small ε₂.", "From 1.24 eV to 1.96 eV, ε₁ is negative for one polarisation and positive for another, and that is the widest of several such stretches. But to count as hyperbolic it has to be larger in size than ε₂ in both, and no such range is 0.05 eV wide. Within that stretch it comes nearest at 1.45 eV, where ε is −4.2 + 20i at 21° from a and 3.5 + 18i at 54° from c."]}, "run_times": {"this_property": ["r²SCAN single point with independent-particle optics (18 atoms, 180 k-points, 90-point k-mesh for the optics, 238 bands, k·p interpolation between the k-points): 68 s on 16 vCPUs (AMD EPYC)."]}}